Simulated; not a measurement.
{"formula": "Pd12Ag3Al", "space_group": "P4/mmm", "property": "electric field gradients and quadrupole couplings", "method": {"name": "r²SCAN", "program": "our DFT code", "known_error": "In our tests on 74 crystals, 83 quadrupole couplings of various elements lay typically 10% from the measured ones, and within 25% four times in five, though small ones can be far off."}, "notes": ["The gradients are for atoms at rest. Vzz is the tensor's principal value of largest size. A coupling is the size of eQVzz/h, for the isotope's tabulated quadrupole moment Q (Stone, IAEA, INDC(NDS)-0833, 2021). A site's number counts its element's sites in the structure's order."], "caution": "Some of these results are doubtful; see the notes after them.", "structure": {"cell": {"a": 3.956, "c": 15.538}, "sites": [["Pd", "1a", 0, 0, 0], ["Pd", "1b", 0, 0, 0.5], ["Pd", "2g", 0, 0, 0.2541], ["Pd", "4i", 0, 0.5, 0.1269], ["Pd", "4i", 0, 0.5, 0.3826], ["Ag", "1c", 0.5, 0.5, 0], ["Ag", "2h", 0.5, 0.5, 0.2543], ["Al", "1d", 0.5, 0.5, 0.5]], "relaxed_in": "r²SCAN", "starting_structure": "a calculated one from the Alexandria database"}, "values": {"sites": {"Pd1": {"Vzz_1e21_V_per_m2": 2.98, "asymmetry": 0.0, "isotope": "105Pd", "quadrupole_coupling_size_MHz": 47.6, "highest_NQR_line_MHz": 14.3}, "Pd2": {"Vzz_1e21_V_per_m2": -2.38, "asymmetry": 0.0, "isotope": "105Pd", "quadrupole_coupling_size_MHz": 37.9, "highest_NQR_line_MHz": 11.4}, "Pd3": {"Vzz_1e21_V_per_m2": 2.25, "asymmetry": 0.0, "isotope": "105Pd", "quadrupole_coupling_size_MHz": 35.9, "highest_NQR_line_MHz": 10.8}, "Pd4": {"Vzz_1e21_V_per_m2": 2.4, "asymmetry": 0.12, "isotope": "105Pd", "quadrupole_coupling_size_MHz": 38.4, "highest_NQR_line_MHz": 11.5}, "Pd5": {"Vzz_1e21_V_per_m2": 2.53, "asymmetry": 0.75, "isotope": "105Pd", "quadrupole_coupling_size_MHz": 40.4, "highest_NQR_line_MHz": 11.1}, "Ag1": {"Vzz_1e21_V_per_m2": null}, "Ag2": {"Vzz_1e21_V_per_m2": 0.39, "asymmetry": 0.0}, "Al": {"Vzz_1e21_V_per_m2": -0.48, "asymmetry": 0.0, "Vzz_axis": "along c", "isotope": "27Al", "quadrupole_coupling_size_MHz": 1.69, "highest_NQR_line_MHz": 0.507}}}, "ground_state": {"method": "r²SCAN", "program": "our DFT code", "energy_above_hull_meV_per_atom": 25, "magnetic_order": "none"}, "notes_on_the_results": {"notes": ["In 10²¹ V/m², Vzz comes out as −0.06 (asymmetry 0.00) at Ag1. That isn't given as a value, since it changes much with the k-points.", "By Löwdin's projections, Al's p orbital along the axis of Vzz holds 0.73 electrons, and the two across it 0.68 each on average. These counts move charge from anions to cations, so they compare only between sites with like neighbours, and to about 0.03 electron. In our tests an imbalance of under 0.2 electron followed the gradient poorly.", "The gradient at Pd1, Pd2, Pd3, Pd4 and Pd5 is what is left of large parts that cancel. In our repeats of gradients over 0.3 × 10²¹ V/m² that passed our other checks, our DFT code's and VASP's sizes differed by over a quarter at 3 of 36 sites of Pd and 12 of 55 of Pt.", "At Pd1, Pd2, Pd3, Pd4, Pd5 and Ag2, a coarser mesh of k-points may change the gradient by up to a quarter, or by 0.04 × 10²¹ V/m² where it is small."]}, "run_times": {"this_property": ["Our DFT code, r²SCAN single point with electric field gradients (16 atoms, 768 k-points): 20 s on 16 vCPUs (Intel Xeon).", "Our DFT code, r²SCAN single point with electric field gradients (16 atoms, 392 k-points): 51 s on 4 vCPUs (Intel Xeon).", "Our DFT code, r²SCAN single point (16 atoms, 864 k-points): 83 s on 16 vCPUs (Intel Xeon).", "Together these used 31 vCPU-minutes."]}}